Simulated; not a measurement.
{"formula": "Ca2TeS", "space_group": "R-3m", "property": "electric field gradients and quadrupole couplings", "method": {"name": "r²SCAN+rVV10", "program": "dft", "known_error": "In our tests on 74 crystals, 83 quadrupole couplings of various elements lay typically 10% from the measured ones, and within 25% four times in five, though small ones can be far off."}, "notes": ["The gradients are for atoms at rest. Vzz is the tensor's principal value of largest size. A coupling is the size of eQVzz/h, for the isotope's tabulated quadrupole moment Q (Stone, IAEA, INDC(NDS)-0833, 2021).", "Spin–orbit coupling is left out, which can move the gradients at and beside Te. In our tests it moved some heavy elements' by next to nothing, and Bi's in Bi₂Se₃ by over half.", "The remaining notes are on the crystal's structure and ground state.", "The gap in r²SCAN+rVV10 is typically 20 to 30% too narrow, by our tests.", "With spin–orbit coupling a gap in r²SCAN+rVV10 is usually too narrow, so it needn't be nearer the real one than the gap without."], "values": {"sites": {"Ca": {"Vzz_1e21_V_per_m2": 0.135, "asymmetry": 0.0, "isotope": "43Ca", "quadrupole_coupling_size_MHz": 0.133, "highest_NQR_line_MHz": 0.028}, "Te": {"Vzz_1e21_V_per_m2": 7.11, "asymmetry": 0.0}, "S": {"Vzz_1e21_V_per_m2": -1.68, "asymmetry": 0.0, "Vzz_axis": "along c", "isotope": "33S", "quadrupole_coupling_size_MHz": 2.81, "highest_NQR_line_MHz": 1.41}}}, "structure": {"cell": {"a": 4.237, "c": 20.943}, "sites": [["Ca", "6c", 0, 0, 0.2416], ["Te", "3a", 0, 0, 0], ["S", "3b", 0, 0, 0.5]], "relaxed_in": "r²SCAN+rVV10", "starting_structure": "a calculated one from the Alexandria database"}, "ground_state": {"method": "r²SCAN+rVV10", "program": "dft", "energy_above_hull_meV_per_atom": 52, "magnetic_order": "none"}, "notes_on_the_results": {"notes": ["By Löwdin's projections, S's p orbital along the axis of Vzz holds 1.68 electrons, and the two across it 1.66 each on average. These counts move charge from anions to cations, so they compare only between sites with like neighbours, and to about 0.03 electron. In our tests an imbalance of under 0.2 electron followed the gradient poorly."]}, "run_times": {"this_property": ["r²SCAN+rVV10 single point with electric field gradients (4 atoms, 392 k-points): 8 s on 4 vCPUs (AMD EPYC).", "r²SCAN+rVV10 single point (4 atoms, 392 k-points): 10 s on 4 vCPUs (AMD EPYC).", "Together these used 72 vCPU-seconds."]}}